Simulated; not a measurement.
{"formula": "K3CePu2S6", "space_group": "C2/m", "property": "magnetic ground state among collinear orders", "method": {"name": "r²SCAN+rVV10", "program": "dft", "known_error": "On compounds of Ce, Yb and the actinides in our tests, it told rightly whether a magnet has a net moment or is an antiferromagnet in 29 of 41, and gave moments to 30 of 43 that have no magnetic order."}, "notes": ["The moments are spins alone, and a site's is that within a sphere whose radius is about 0.4 of its atom's shortest bond.", "A label such as S1 counts that element's sites, in the structure's order.", "The values with spin–orbit coupling rest on a further run, with no atom moved and the spins started along c. All the others leave it out. A small change in Ce's spin doesn't show that the coupling matters little.", "r²SCAN leaves the 4f electron of trivalent Ce at the Fermi level, which can make an insulator a metal. A partly filled 4f shell has several states in r²SCAN, and a calculation can end in one that is up to 0.1 eV per atom above the lowest.", "A partly filled 5f shell has several states in r²SCAN, and a calculation can end in one that is up to 0.1 eV per atom above the lowest, with another gap and another ranking of the magnetic orders.", "The moments on plutonium are the spins alone, without the orbital moment, which opposes the spin and is usually as large or larger. The real moments on plutonium, and their order, may be quite different, or they may vanish. With five 5f electrons plutonium's real moment is about 1 μB at most, and with six it is zero, so a larger spin here doesn't mean a larger real moment.", "r²SCAN puts the filled 5f levels of plutonium too high and the empty ones too low, so the real gap may be much wider than r²SCAN's.", "The moment on Ce is the spin alone, without the orbital moment, which opposes the spin and is usually larger."], "caution": "Some of these results are doubtful; see the notes after them.", "values": {"magnetic_order": "ferromagnetic", "kind_of_order_is_decided_in_this_method": false, "net_moment_μB_per_formula_unit": 11.0, "magnetisation_T": 0.39, "site_moments_μB": {"Ce": 1.01, "Pu": 4.74, "S1": -0.05, "S2": -0.05}, "with_spin_orbit": {"sizes_of_spin_moments_μB": {"Ce": 1.0, "Pu": 4.55}, "net_spin_moment_μB_per_formula_unit": 10.68}, "without_it_on_the_same_k_points": {"sizes_of_spin_moments_μB": {"Ce": 1.01, "Pu": 4.74}, "net_spin_moment_μB_per_formula_unit": 11.0}}, "structure": {"cell": {"a": 7.187, "b": 12.55, "c": 7.625, "beta": 108.45}, "sites": [["K", "2a", 0, 0, 0], ["K", "4g", 0, 0.3338, 0], ["Ce", "2d", 0, 0.5, 0.5], ["Pu", "4h", 0, 0.1667, 0.5], ["S", "4i", 0.2306, 0, 0.7077], ["S", "8j", 0.2379, 0.3313, 0.7075]], "relaxed_in": "r²SCAN+rVV10", "starting_structure": "a calculated one from the Alexandria database"}, "ground_state": {"method": "r²SCAN+rVV10", "program": "dft", "energy_above_hull_meV_per_atom": 0}, "notes_on_the_results": {"notes": ["By their coarse meshes of k-points, the list's energies can be several meV off.", "The magnetic order is undecided, since the lowest states are too close to rank with confidence. One of them has opposed spins and no net moment, and the values are for another.", "No state is clearly lower than this one, of those found from 15 collinear starts. The list's distances and energies, per Ce or Pu atom, are from rougher runs with fewer k-points, on the structure relaxed from parallel spins. With the two compared states relaxed and with the full k-points, the lowest of them lies 0.1 meV per Ce or Pu atom below this state, which is too little to count. The gap depends on the order: in r²SCAN+rVV10 and on the same k-points, another state, with opposed spins and no net moment, has a gap that is 0.12 eV wider. The list leaves out further states, from +2.8 up."]}}